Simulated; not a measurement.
{"formula": "NiPtF6", "space_group": "Fm-3m", "property": "effective masses", "method": {"name": "r²SCAN+U without spin–orbit coupling or phonons, as the bare bands' conductivity masses, averaged over each edge's carriers at 300 K", "program": "The DFT code and BoltzTraP2 26.3.1"}, "notes": ["The distance to the next band is the least at one k-point, among the states within 0.1 eV of the edge.", "Spin–orbit coupling on its heavy atoms can change the masses markedly.", "The moments are held in their order, which a real crystal may have lost at 300 K. Another order, even of nearly the same energy, can halve or double a heavy mass.", "These masses can depend strongly on the U, and with the same U two codes differed by a quarter in one of our tests. Real carriers in such a crystal may hop as small polarons, which are left out.", "The remaining notes are on the crystal's structure and ground state.", "In our tests on five chlorides and bromides, the gap in r²SCAN with a U was up to 1.5 eV too narrow. We have tested no fluoride, whose gap may be several eV too narrow.", "With spin–orbit coupling a gap in r²SCAN+U is usually too narrow, so it needn't be nearer the real one than the gap without.", "r²SCAN+U can choose the wrong magnetic order, or give one to a crystal that really has none."], "caution": "Some of these results are doubtful; see the notes after them.", "values": {"electron_mass_mₑ": 1.2, "electron_density_of_states_mass_mₑ": 3.3, "effective_density_of_conduction_states_at_300_K_per_cm3": 1.5e+20, "distance_to_the_next_conduction_band_of_its_spin_eV": 0.34, "hole_mass_mₑ": 4.8, "hole_density_of_states_mass_mₑ": 19, "effective_density_of_valence_states_at_300_K_per_cm3": 2.1e+21, "distance_to_the_next_valence_band_of_its_spin_eV": 0.0}, "structure": {"cell": {"a": 7.844}, "sites": [["Ni", "4a", 0, 0, 0], ["Pt", "4b", 0.5, 0.5, 0.5], ["F", "24e", 0.2531, 0, 0]], "relaxed_in": "r²SCAN+U (U = 2.4 eV on Ni)", "starting_structure": "a calculated one from the Alexandria database"}, "ground_state": {"method": "r²SCAN+U", "program": "dft", "energy_above_hull_meV_per_atom": 91, "magnetic_order": "antiferromagnetic"}, "notes_on_the_results": {"notes": ["Two bands of one spin meet at the valence top, to within 5 meV.", "The gap of these bands, 2.21 eV, is well under HSE06's, 3.82, but HSE06 can overstate the gaps of such compounds, so either may be the nearer.", "The magnetic cell is twice as large as the crystal's primitive cell. That folds the bands, so the next band can be the same one, brought from another wavevector.", "The remaining notes are on the crystal's structure and ground state.", "The crystal lies 91 meV per atom above another structure of this formula, a measured one (COD 1536617) in space group R-3."], "on_the_method": {"known_error": "We have no test on magnets or on bands as narrow as its holes', whose masses depend strongly on the functional and the U, and whose real carriers often hop as small polarons."}}, "run_times": {"this_property": ["r²SCAN+U single point with band energies, 6 runs (16 atoms, 256 k-points, spin-polarised): from 8 s (bands at 1 k-point) to 48 s (bands at 320 k-points) on 16 vCPUs, summing to 2.8 min.", "BoltzTraP2, band interpolation and Boltzmann transport (16 atoms, 18 bands, 464 irreducible k-points): 10 s on 4 vCPUs (AMD EPYC).", "Together these used 46 vCPU-minutes."]}}